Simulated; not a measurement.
{"material": "amorphous SiO₂/largely crystalline HfO₂ with an oxide layer of 75% Sr and 25% Zr", "family": "dipole layers between amorphous silica and largely crystalline hafnia", "design": {"dopant": "Sr", "codopant": "Zr", "share": 25}, "added_cations_1e14_per_cm2": {"Sr": 5.44, "Zr": 1.81}, "method": "Learned potentials made this structure. NEP89 quenched the two films, and PET-MAD relaxed them, and then, with every mass set to 25 u, melted the middle of the stack at 5000 K, held it at 3200 K for 4.5 ps, cooled it to 1400 K in 9 ps and then to 100 K, and relaxed it. r²SCAN at 500 eV (PAW, Γ point, dipole correction) then relaxed it for up to 12 steps, towards 0.12 eV/Å. Atoms tagged 0 stayed where the potentials put them, and those tagged 2 moved as one body. The undoped stacks' and crystalline oxides' values were calculated beforehand in the DFT code, with the same PAW files. A threshold shift is the vacuum step of a blank, which is the same stack with a layer of HfO₂, less this stack's.", "check_against_measurements": "This method missed its check: for six elements, differences between mean shifts were 0.32 V off, where 0.25 was allowed and predicting no change gives 0.44. That supports a large change's direction, and not its size. The other quantities are unchecked. Measured with Sr alone, in other stacks: the most negative of five caps of unknown dose (Kirsch et al., Applied Physics Letters, 2008), whose shifts were 0.25 to 0.6 V in size (Sivasubramani et al., VLSI Symposium 2007). No measured shift was compared for Zr.", "limits": "There is no silicon channel, gate metal or fixed charge, and the layer was put at the interface by hand. The potentials have no explicit long-range electrostatics. PET-MAD's energies favour large dipoles more than r²SCAN's do, so it probably exaggerates differences between layers. The slab's free faces can set its gap. The melt's height is fixed by an assumed volume for each oxide, which the added thickness mostly repeats.", "note": "This is one small glass. Its step scatters from glass to glass by 0.6 to 1.2 V, depending on the layer, so only the mean of many is a prediction. A state's shares are as the DFT code divides it among the atoms, and another division would give other shares.", "zero_of_the_shifts": "The blank only adds HfO₂ to HfO₂, which should shift nothing, yet its vacuum step lies 0.26 ± 0.05 V from that of the stack with no layer, for an unknown cause. So the zero of these shifts is unsure by about that much, and those from the blank were mostly more negative than the measured ones.", "threshold_shift_of_all_cells_V": {"mean": -1.057, "standard_error": 0.075, "cells": 128, "mean_from_the_stack_with_no_layer": -0.793}, "r2SCAN": {"vacuum_step_hafnia_less_silica_eV": 0.198, "slab_gap_eV": 3.39, "highest_filled_state_shares": {"O": 0.96, "Si": 0.0, "Hf": 0.04, "Sr": 0.0, "Zr": 0.0}, "lowest_empty_state_shares": {"O": 0.61, "Si": 0.1, "Hf": 0.02, "Sr": 0.23, "Zr": 0.04}, "threshold_shift_V": -1.343, "largest_force_left_eV_per_angstrom": 0.091, "dopants": {"Sr": {"effective_coordination_number": 4.76, "oxygen_bond_angstrom": 2.519, "share_of_its_oxygens_on_Si": 0.79, "share_of_its_oxygens_on_Hf": 0.42}, "Zr": {"effective_coordination_number": 5.67, "oxygen_bond_angstrom": 2.118, "share_of_its_oxygens_on_Si": 0.58, "share_of_its_oxygens_on_Hf": 0.58}}, "Si_O_Si_bridges": 36, "oxygens_on_one_Si": 24, "O_O_bonds": 0}, "structure_from_the_learned_potentials": {"cell_angstrom": [10.5, 10.5, 29.0], "elements": "O O O O O O O O O Si O O Si Si O Si Si Si O O O O O O O Si O O O O O Si O O O O O O O O O O Si Si Si O Si O O O Si O O O Si Si O O Si Si Si O Si O Si Si O O Si O Si Si O Hf O O Hf Hf Hf O O Hf Hf O O O O Hf O O O O Hf Hf Hf Hf Hf O O O O Hf Hf O O O Hf O Hf O O O Hf Hf O O Hf O O Hf O Hf O O O Hf Hf O O O O O O Hf O O O O O O O O O O O O Sr O O O Zr O Sr Sr O O Sr Sr O Sr O Zr", "tags": "011011101101010001010010001001110010000111001101111111010001000001001111211122121221111211221111112221122222122211212222221212211111221222121111111111111111111111", "positions_angstrom": [[2.528, 2.356, 7.722], [3.356, 9.2, 9.774], [8.962, 10.336, 10.701], [9.384, 2.866, 5.45], [6.717, 4.584, 14.438], [2.852, 6.767, 13.24], [0.826, 1.744, 15.244], [5.701, 1.542, 8.108], [6.342, 4.769, 17.114], [2.03, 8.262, 9.757], [9.777, 0.232, 5.719], [9.619, 7.808, 10.035], [1.121, 2.605, 8.496], [0.004, 0.705, 14.205], [4.651, 5.591, 5.18], [5.046, 5.304, 8.334], [5.757, 1.38, 6.495], [9.814, 9.406, 9.739], [10.267, 6.33, 7.535], [8.516, 6.426, 12.056], [6.161, 8.542, 7.837], [0.676, 4.146, 8.34], [4.154, 10.234, 12.187], [8.3, 8.687, 6.168], [2.06, 7.514, 8.32], [2.782, 2.344, 6.104], [4.336, 1.273, 10.169], [6.246, 7.569, 5.394], [6.214, 5.723, 7.302], [2.862, 4.586, 11.803], [0.93, 9.446, 9.919], [2.041, 5.965, 12.083], [2.756, 3.814, 5.416], [6.211, 10.37, 6.02], [6.772, 2.073, 10.581], [10.495, 1.789, 7.655], [9.468, 9.701, 8.174], [2.093, 6.323, 6.011], [4.251, 1.66, 5.882], [5.741, 9.247, 10.306], [1.064, 2.199, 10.034], [7.164, 7.117, 9.959], [6.706, 8.83, 6.34], [8.045, 3.649, 6.036], [4.344, 10.146, 10.61], [9.303, 5.443, 14.457], [3.29, 5.213, 5.998], [6.89, 8.185, 20.339], [9.796, 10.286, 15.389], [4.846, 6.673, 9.257], [6.122, 5.468, 15.695], [5.331, 3.932, 9.273], [8.162, 7.626, 18.382], [1.969, 7.082, 10.853], [1.117, 7.121, 7.049], [9.45, 5.337, 12.87], [1.428, 1.684, 5.455], [7.371, 4.934, 5.208], [9.78, 4.975, 8.301], [5.483, 1.019, 15.309], [6.162, 5.963, 5.697], [6.855, 2.518, 6.06], [9.676, 9.382, 6.603], [8.59, 4.231, 7.476], [10.389, 1.69, 6.023], [5.931, 7.926, 9.302], [3.717, 4.89, 7.529], [0.492, 8.458, 6.358], [8.617, 6.663, 10.457], [9.133, 5.258, 9.769], [5.574, 2.275, 9.544], [6.97, 6.988, 19.24], [3.544, 9.15, 23.82], [2.387, 2.401, 16.55], [8.576, 2.347, 18.405], [8.669, 10.303, 17.914], [1.795, 2.749, 23.39], [1.796, 7.998, 23.388], [1.699, 1.0, 19.674], [7.047, 6.709, 23.756], [6.503, 1.413, 16.488], [3.544, 5.334, 22.289], [5.296, 7.997, 23.388], [3.509, 0.045, 20.178], [5.376, 9.873, 15.151], [1.147, 0.134, 13.242], [5.518, 7.161, 18.445], [0.049, 0.084, 22.289], [0.342, 5.346, 20.084], [1.915, 5.99, 18.182], [0.043, 3.9, 23.813], [5.294, 9.464, 22.0], [6.851, 1.177, 18.477], [5.3, 4.491, 18.804], [10.463, 4.706, 15.95], [4.908, 8.988, 19.857], [2.821, 5.914, 16.29], [7.18, 0.109, 20.142], [0.046, 6.71, 23.756], [3.547, 1.46, 23.762], [1.796, 4.213, 21.998], [8.808, 9.262, 19.664], [5.398, 8.413, 16.627], [8.798, 9.468, 21.996], [1.798, 1.487, 21.808], [8.799, 6.739, 21.802], [8.795, 2.747, 23.383], [0.046, 9.151, 23.814], [9.622, 3.962, 18.998], [7.043, 3.898, 23.809], [5.292, 1.485, 21.802], [7.047, 1.458, 23.753], [1.48, 7.182, 19.729], [2.136, 4.154, 19.19], [5.295, 6.736, 21.804], [6.27, 1.649, 13.97], [5.294, 2.748, 23.383], [8.795, 4.216, 21.995], [8.801, 1.488, 21.8], [0.045, 5.333, 22.288], [1.798, 6.735, 21.805], [7.046, 0.082, 22.287], [3.258, 8.002, 19.67], [3.546, 3.901, 23.816], [0.542, 3.368, 17.504], [7.045, 5.333, 22.288], [3.546, 0.083, 22.294], [0.647, 2.816, 19.861], [10.468, 0.027, 20.191], [6.612, 7.05, 15.731], [3.675, 4.946, 20.132], [5.781, 2.68, 19.11], [1.798, 9.462, 21.996], [8.797, 8.0, 23.384], [9.417, 5.282, 17.525], [3.545, 6.708, 23.76], [0.046, 1.459, 23.76], [5.293, 4.214, 21.994], [5.513, 9.845, 18.108], [7.046, 9.149, 23.813], [0.056, 8.267, 19.037], [1.968, 4.134, 15.52], [3.603, 4.337, 17.524], [8.818, 3.865, 12.526], [3.942, 1.574, 15.538], [2.856, 2.319, 18.594], [2.456, 2.01, 11.927], [9.21, 1.363, 13.369], [1.158, 0.752, 17.646], [9.08, 2.931, 15.735], [9.843, 1.258, 16.978], [4.554, 5.526, 15.23], [9.194, 2.27, 10.693], [2.927, 9.092, 13.997], [0.478, 5.539, 12.388], [3.587, 7.874, 16.244], [9.642, 7.949, 16.596], [4.874, 5.37, 12.844], [6.996, 5.448, 19.816], [7.06, 0.026, 12.207], [0.944, 6.487, 15.794], [7.931, 2.946, 14.196]]}, "structure_after_r2SCAN": {"cell_angstrom": [10.5, 10.5, 29.0], "elements": "O O O O O O O O O Si O O Si Si O Si Si Si O O O O O O O Si O O O O O Si O O O O O O O O O O Si Si Si O Si O O O Si O O O Si Si O O Si Si Si O Si O Si Si O O Si O Si Si O Hf O O Hf Hf Hf O O Hf Hf O O O O Hf O O O O Hf Hf Hf Hf Hf O O O O Hf Hf O O O Hf O Hf O O O Hf Hf O O Hf O O Hf O Hf O O O Hf Hf O O O O O O Hf O O O O O O O O O O O O Sr O O O Zr O Sr Sr O O Sr Sr O Sr O Zr", "tags": "011011101101010001010010001001110010000111001101111111010001000001001111211122121221111211221111112221122222122211212222221212211111221222121111111111111111111111", "positions_angstrom": [[2.528, 2.356, 7.722], [3.405, 9.383, 9.57], [8.999, 10.325, 10.723], [9.384, 2.866, 5.45], [7.069, 4.944, 14.159], [3.012, 6.82, 13.281], [1.154, 2.135, 14.887], [5.701, 1.542, 8.108], [6.735, 5.28, 16.788], [2.116, 8.392, 9.688], [9.777, 0.232, 5.719], [9.691, 7.821, 9.964], [1.121, 2.605, 8.496], [0.25, 1.045, 13.991], [4.651, 5.591, 5.18], [5.046, 5.304, 8.334], [5.757, 1.38, 6.495], [9.848, 9.431, 9.732], [10.267, 6.33, 7.535], [8.561, 6.553, 11.992], [6.161, 8.542, 7.837], [0.676, 4.146, 8.34], [4.143, 10.221, 12.122], [8.3, 8.687, 6.168], [2.06, 7.514, 8.32], [2.782, 2.344, 6.104], [4.49, 1.342, 10.228], [6.246, 7.569, 5.394], [6.214, 5.723, 7.302], [2.999, 4.774, 11.673], [0.966, 9.515, 9.86], [2.203, 6.134, 12.049], [2.756, 3.814, 5.416], [6.211, 10.37, 6.02], [6.956, 2.148, 10.467], [10.495, 1.789, 7.655], [9.468, 9.701, 8.174], [2.093, 6.323, 6.011], [4.251, 1.66, 5.882], [5.748, 9.227, 10.311], [1.133, 2.231, 10.035], [7.194, 7.126, 9.906], [6.706, 8.83, 6.34], [8.045, 3.649, 6.036], [4.383, 10.194, 10.557], [9.534, 5.982, 14.373], [3.29, 5.213, 5.998], [7.295, 8.672, 19.966], [10.272, 10.579, 15.225], [4.857, 6.674, 9.261], [6.543, 5.945, 15.351], [5.371, 3.955, 9.263], [8.598, 8.042, 18.072], [2.226, 7.358, 10.915], [1.117, 7.121, 7.049], [9.608, 5.599, 12.83], [1.428, 1.684, 5.455], [7.371, 4.934, 5.208], [9.78, 4.975, 8.301], [5.805, 1.447, 14.952], [6.162, 5.963, 5.697], [6.855, 2.518, 6.06], [9.676, 9.382, 6.603], [8.59, 4.231, 7.476], [10.389, 1.69, 6.023], [5.941, 7.929, 9.297], [3.717, 4.89, 7.529], [0.492, 8.458, 6.358], [8.658, 6.71, 10.397], [9.139, 5.28, 9.756], [5.693, 2.315, 9.524], [7.355, 7.459, 18.884], [3.967, 9.665, 23.419], [2.782, 2.887, 16.301], [9.0, 2.76, 18.101], [9.019, 10.753, 17.555], [2.218, 3.265, 22.989], [2.219, 8.514, 22.986], [2.139, 1.48, 19.339], [7.47, 7.224, 23.355], [7.011, 1.979, 15.934], [3.968, 5.85, 21.888], [5.719, 8.513, 22.987], [3.952, 0.548, 19.783], [5.896, 10.315, 14.789], [1.24, 0.468, 12.882], [5.935, 7.689, 18.049], [0.472, 0.6, 21.888], [0.78, 5.841, 19.699], [2.353, 6.475, 17.775], [0.466, 4.415, 23.412], [5.717, 9.98, 21.599], [7.274, 1.594, 18.056], [5.658, 4.921, 18.426], [10.803, 5.125, 15.72], [5.348, 9.517, 19.464], [3.16, 6.335, 15.835], [7.543, 0.594, 19.738], [0.469, 7.226, 23.355], [3.97, 1.975, 23.361], [2.219, 4.729, 21.597], [9.234, 9.707, 19.297], [5.732, 8.85, 16.243], [9.221, 9.984, 21.595], [2.221, 2.002, 21.407], [9.222, 7.255, 21.401], [9.218, 3.263, 22.982], [0.469, 9.667, 23.413], [9.969, 4.375, 18.803], [7.466, 4.413, 23.408], [5.715, 2.001, 21.401], [7.47, 1.974, 23.352], [1.928, 7.683, 19.307], [2.488, 4.661, 18.857], [5.718, 7.252, 21.404], [6.349, 2.094, 13.536], [5.717, 3.264, 22.982], [9.218, 4.732, 21.594], [9.224, 2.004, 21.399], [0.468, 5.849, 21.887], [2.221, 7.251, 21.404], [7.469, 0.597, 21.886], [3.695, 8.526, 19.275], [3.969, 4.416, 23.415], [0.98, 3.818, 17.232], [7.468, 5.849, 21.887], [3.969, 0.598, 21.892], [1.012, 3.289, 19.569], [10.879, 0.518, 19.78], [7.04, 7.53, 15.366], [4.074, 5.461, 19.728], [6.209, 3.121, 18.644], [2.221, 9.978, 21.595], [9.22, 8.516, 22.983], [9.779, 5.662, 17.307], [3.968, 7.224, 23.359], [0.469, 1.974, 23.359], [5.716, 4.73, 21.592], [5.912, 10.359, 17.653], [7.469, 9.665, 23.412], [0.47, 8.742, 18.673], [2.286, 4.545, 15.158], [3.958, 4.744, 17.107], [9.142, 4.066, 12.587], [4.311, 1.962, 15.336], [3.277, 2.84, 18.348], [2.654, 2.234, 11.876], [9.298, 1.563, 13.33], [1.664, 1.248, 17.303], [9.492, 3.325, 15.54], [10.305, 1.685, 16.728], [4.983, 6.033, 14.9], [9.357, 2.274, 10.867], [2.724, 9.194, 13.794], [0.61, 5.825, 12.26], [3.921, 8.336, 15.844], [9.808, 8.261, 16.129], [5.12, 5.49, 12.596], [7.343, 5.917, 19.455], [7.067, 0.121, 12.22], [1.252, 6.948, 15.473], [8.105, 3.163, 14.197]]}, "run_times": ["melt and quench of 2 cells with the learned potential PET-MAD, 64 runs (162 atoms): 3,407 to 6,170 s each on 4 vCPUs (AMD EPYC).", "r²SCAN relaxation, 128 runs (162 atoms): 111 to 1,262 s each on 16 vCPUs (AMD EPYC, Intel Xeon).", "HSE06 single point, 4 runs (162 atoms): 439 to 702 s each on 16 vCPUs (AMD EPYC)."]}